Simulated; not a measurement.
{"formula": "Sr2NiMoO6", "space_group": "I4/m", "property": "relaxed structure and formation energy", "method": {"name": "r²SCAN+U (U = 2.4 eV on Ni and 2.7 eV on Mo)", "program": "dft", "known_error": "On oxides and halides with a U in our tests, it missed measured formation enthalpies by 0.03 eV per atom and volumes by 1% on average. Its competing phases and elements may have used one too. Put on one zero, their energies agreed within 0.13 meV per atom in nine of ten, but about one magnetic run in fifty ended in another state."}, "notes": ["A learned potential took the relaxation's first steps, and DFT finished it. No distortion of lower symmetry was looked for, except any that an order of spins or orbitals brings, so the crystal may be unstable against one.", "The hull is built from a list of measured and predicted phases of these elements, in the same method. Most of those were relaxed by a learned potential and then loosely by DFT, which in a few left the potential's cell as it was.", "The energies of the metals with a U, and of O₂, F₂ and Cl₂, each have a shift that is fitted to measured formation enthalpies.", "A label such as O1 counts that element's sites, in the structure's order.", "The formation energy is relative to fcc Sr (ferromagnetic in r²SCAN, unlike the real metal; the moments lower that metal by about 8 meV per Sr atom), Ni's fitted energy, Mo's fitted energy and O₂'s fitted energy.", "Its gap is called direct or indirect in the zone of the magnetic cell, which is twice as large as the crystal's primitive cell and folds its bands.", "In our tests on oxides of divalent Mn or Ni, the gap in r²SCAN with a U was mostly too narrow, by up to 1.8 eV.", "r²SCAN+U can choose the wrong magnetic order, or give one to a crystal that really has none."], "values": {"formation_energy_eV_per_atom": -2.495, "energy_above_hull_meV_per_atom": 0, "band_gap_eV": 2.58, "gap_is_direct": true, "least_direct_gap_eV": 2.58, "density_g_per_cm3": 5.8, "volume_Å3_per_atom": 12.2, "magnetic_order": "antiferromagnetic", "kind_of_order_is_decided_in_this_method": true, "net_moment_μB_per_formula_unit": 0.0, "dimensions_of_bonding": 3, "is_polar": false, "nearest_neighbours_Å": {"Mo–O": 1.91, "Ni–O": 2.05, "Sr–O": 2.6}, "neighbours": {"Sr": "12 O (4 at 2.60, 4 at 2.77 and 4 at 3.00 Å) [SrO₁₂ cuboctahedron]", "Ni": "6 O (4 at 2.05 and 2 at 2.06 Å) [NiO₆ octahedron]", "Mo": "6 O (4 at 1.91 and 2 at 1.92 Å) [MoO₆ octahedron]", "O1": "1 Mo at 1.92 Å, 1 Ni at 2.06 Å (Mo–O–Ni 180°) and 4 Sr at 2.77 Å", "O2": "1 Mo at 1.91 Å, 1 Ni at 2.05 Å (Mo–O–Ni 164°) and 4 Sr (2 at 2.60 and 2 at 3.00 Å)"}, "shortest_distances_of_other_pairs_Å": {"Sr–Ni": 3.41, "Sr–Mo": 3.41, "Sr–Sr": 3.92, "Ni–Mo": 3.92}, "lowest_mixture_of_other_formulas": [{"formula": "Sr3MoO6", "space_group": "P1", "share_of_atoms": 0.5, "formation_energy_eV_per_atom": -2.848, "structure_is_by_analogy": true}, {"formula": "SrMoO4", "space_group": "I4_1/a", "share_of_atoms": 0.3, "formation_energy_eV_per_atom": -2.678, "structure_is_from": "the Materials Project"}, {"formula": "NiO", "space_group": "Fm-3m", "share_of_atoms": 0.2, "formation_energy_eV_per_atom": -1.234, "structure_is_from": "the Materials Project"}], "energy_above_that_mixture_meV_per_atom": -21}, "measured": ["Measured at an unlisted temperature: a = 5.549 Å and c = 7.896 Å (Martínez-Lope et al., European Journal of Inorganic Chemistry, page 2839, 2003; COD 4031530). The relaxed volume is 0.4% larger. In the measured cell, the relaxed fractional coordinates put every atom within 0.09 Å of its measured place.", "The measured enthalpy of formation is −2.506 eV per atom, at 298 K, by drop solution calorimetry, taken here to be of the form with space group I4/m (Sereda et al., Physical Chemistry Chemical Physics, 2018).", "The measured magnetic order of its Ni atoms is antiferromagnetic, k = (1/2, 0, 1/2), by neutron diffraction, on a powder, at low temperature (Martínez‐Lope et al., European Journal of Inorganic Chemistry, 2003).", "The measured ordered moment of its Ni atoms is 1.88 μB, at 20 K, by neutron diffraction, on a powder (Eriksson et al., Ferroelectrics, 2006).", "The measured Néel temperature of its Ni atoms is 81.2 K, by neutron diffraction, on a powder (Martínez‐Lope et al., European Journal of Inorganic Chemistry, 2003).", "The measured heat capacity is 20.23 J/(K·mol of atoms), at 298.15 K, by relaxation and adiabatic calorimetry (Sereda et al., Physical Chemistry Chemical Physics, 2018).", "The measured standard entropy is 23.13 J/(K·mol of atoms), at 298.15 K, by relaxation and adiabatic calorimetry (Sereda et al., Physical Chemistry Chemical Physics, 2018).", "A measured enthalpy of formation is usually for about 298 K, and from the elements in their standard states. It includes zero-point motion and the heat that the compound and its elements take up from 0 K, which a calculated formation energy leaves out.", "A real order can be non-collinear, or repeat over a longer distance than any of the few arrangements that are calculated.", "An ordered moment that is measured by neutrons includes the orbital part, and in an antiferromagnet is lowered by zero-point fluctuations of the spins, while a calculated one is the spin within a sphere.", "Measured on Sr2NiMoO6 (I4/m): band gap 2.1 eV (nanostructure, optical absorption).", "Measured: formation enthalpy -2418 kJ/mol, or -2.506 eV/atom (powder, 298.15 K, drop solution calorimetry).", "Measured: formation enthalpy -2418 kJ/mol (powder, 298.15 K, drop solution calorimetry).", "Measured: volume 12.16 Å³/atom (diffraction)."], "structure": {"cell": {"a": 5.541, "c": 7.947}, "sites": [["Sr", "4d", 0, 0.5, 0.25], ["Ni", "2a", 0, 0, 0], ["Mo", "2b", 0, 0, 0.5], ["O", "4e", 0, 0, 0.2589], ["O", "8h", 0.2229, 0.2948, 0]], "relaxed_in": "r²SCAN+U (U = 2.4 eV on Ni and 2.7 eV on Mo)", "before_relaxation": {"source": "a measured one from the Crystallography Open Database", "space_group": "I4/m", "cell": {"a": 5.549, "c": 7.896}, "sites": [["Sr", "4d", 0, 0.5, 0.25], ["Ni", "2a", 0, 0, 0], ["Mo", "2b", 0, 0, 0.5], ["O", "4e", 0, 0, 0.2574], ["O", "8h", 0.2311, 0.2813, 0]]}}, "notes_on_the_results": {"notes": ["Through its 12 O, Sr shares faces with 6 Sr, 4 Ni and 4 Mo, and corners with 12 Sr. Through its 6 O, Ni shares faces with 8 Sr, and corners with 6 Mo. Through its 6 O, Mo shares faces with 8 Sr, and corners with 6 Ni.", "Another structure of this formula, one from the Materials Project in space group Fm-3m, lies 6 meV per atom above the crystal.", "The relaxed crystal is itself among the listed phases, one from the Materials Project, and the Materials Project or the COD lists a sample in its space group.", "Occupations of the d shells' natural orbitals, out of 1 for each spin, with U = 2.7 eV on Mo and 2.4 eV on Ni: Ni, majority 1.00, 0.99 × 4 and minority 0.99 × 3, 0.15, 0.14; Mo, 0.42, 0.41, 0.39, 0.38 × 2 in both spins."]}, "run_times": {"relaxation_and_ground_state": ["r²SCAN+U single point, 6 runs: from 7 s (10 atoms, 4×4×4 k-mesh, light settings) to 18 s (10 atoms, 300 k-points, spin-polarised) on 4 vCPUs (AMD EPYC), summing to 70 s.", "r²SCAN+U single point, 3 runs (spin-polarised): from 7 s (20 atoms, 32 k-points, light settings) to 45 s (20 atoms, 256 k-points) on 16 vCPUs (AMD EPYC), summing to 59 s.", "r²SCAN+U relaxation (10 atoms, 4×4×4 k-mesh, spin-polarised, 5 steps): 13 s on 4 vCPUs (AMD EPYC).", "r²SCAN+U single point with band energies, 2 runs (20 atoms, 256 k-points, spin-polarised): 31 s (bands at 21 k-points) and 50 s (bands at 132 k-points) on 16 vCPUs (AMD EPYC).", "Together these used 43 vCPU-minutes."]}}